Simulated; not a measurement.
{"formula": "PtP2O6F2", "space_group": "P-3", "property": "lattice thermal conductivity", "of": {"temperature_K": 600}, "method": {"name": "the phonons' Boltzmann equation with three-phonon, four-phonon and isotope scattering, and wave-like tunnelling between branches, on forces from r²SCAN+rVV10", "program": "The DFT code, phono3py 4.13 and FourPhonon 1.3, with our own scripts for the force constants", "known_error": "In our test of r²SCAN+rVV10 near 300 K on 14 crystals of layers or chains, and none of molecules, it was typically a factor of 1.4 from the measured value, and mostly too high."}, "notes": ["The crystal is taken as perfectly ordered, and any mixing of its elements on one kind of site, as in a solid solution, would usually lower the conductivity, and greatly if their masses differ widely.", "The conductivity is a mean over directions, for the perfect lattice as it is at 0 K, whether or not that survives to this temperature.", "The force constants were fitted to the forces in 128 randomly displaced supercells, with Born charges found by perturbation theory with r²SCAN.", "The strongest bonds set the cubic forces' share, which says little of a loosely held atom.", "The carriers' medians are weighted by the heat that each mode carries, and that of the free path needn't be the product of the other two. These medians follow whichever modes still carry the heat, so more scattering can raise them.", "Branches are counted from the lowest at each wavevector.", "The phonons' mesh has 847 wavevectors, and a listed mode's share of the heat is that of all its equivalent wavevectors together. The modes nearest Γ also stand for the longer waves that the mesh misses, so their shares, and those of the lowest frequencies, depend on the mesh. The four-phonon rates are sampled at random, so the lifetime and share of a mode that is scattered mostly that way can be far off.", "Tunnelling between branches is in the conductivity, and is left out of the shares of the heat and of the medians.", "Wavevectors q are in the reciprocal axes of the conventional cell.", "The values leave out spin–orbit coupling.", "The remaining notes are on the crystal's structure and ground state.", "In our tests on compounds of Rh, Ir, Pd, Pt or Au with oxygen or a halogen, the gap in r²SCAN+rVV10 was typically 30 to 50% narrower than HSE06's, which may itself be too wide."], "caution": "Some of these results are doubtful; see the notes after them.", "structure": {"cell": {"a": 4.797, "c": 6.79}, "sites": [["Pt", "1a", 0, 0, 0], ["P", "2d", "1/3", "2/3", 0.2314], ["O", "6g", 0.0373, 0.3489, 0.1751], ["F", "2d", "1/3", "2/3", 0.4581]], "relaxed_in": "r²SCAN+rVV10", "starting_structure": "a calculated one from the Alexandria database"}, "values": {"conductivity_W_per_m_K": 3.4, "conductivity_by_axis_W_per_m_K": {"a": 4.6, "b": 4.6, "c": null}, "isotopically_pure_conductivity_W_per_m_K": 3.4, "conductivity_in_100_nm_grains_W_per_m_K": 2.5, "frequency_below_which_heat_is_carried_in_100_nm_grains_cm-1": {"50%": 63, "90%": 209}, "percent_of_heat_by_the_lowest_three_branches_in_100_nm_grains": 86, "lattice_thermal_diffusivity_mm2_per_s": 1.2, "isochoric_heat_capacity_MJ_per_m3_K": 2.89, "heat_carriers": {"median_free_path_nm": 22, "median_speed_km_per_s": 3.1, "median_lifetime_ps": 7.3, "percent_of_heat_capacity_that_carries_half_the_heat": 0.67}, "frequency_below_which_heat_is_carried_cm-1": {"50%": 48, "90%": 126}, "percent_of_heat_by_frequency_cm-1": {"0 to 50": 51, "50 to 100": 34, "100 to 150": 6, "150 to 200": 1, "200 to 250": 2, "250 to 300": 1, "over 300": 4}, "percent_of_heat_by_branch": {"1": 14, "2": 39, "3": 36, "4": 0, "5": 1, "6": 0, "7 to 33": 8}, "modes_that_carry_the_most_heat": [{"branch": 3, "at": "q = (1/11, 0, 0)", "equivalent_wavevectors": 6, "frequency_cm-1": 35, "speed_km_per_s": 4.8, "lifetime_ps": 30, "percent_of_heat": 9.7}, {"branch": 2, "at": "q = (1/11, 0, 0)", "equivalent_wavevectors": 6, "frequency_cm-1": 24, "speed_km_per_s": 3.4, "lifetime_ps": 52, "percent_of_heat": 8.2}, {"branch": 2, "at": "q = (0, 1/11, 1/7)", "equivalent_wavevectors": 6, "frequency_cm-1": 24, "speed_km_per_s": 2.7, "lifetime_ps": 47, "percent_of_heat": 4.1}, {"branch": 3, "at": "q = (1/11, 1/11, 0)", "equivalent_wavevectors": 6, "frequency_cm-1": 60, "speed_km_per_s": 4.7, "lifetime_ps": 12, "percent_of_heat": 2.6}, {"branch": 3, "at": "q = (1/11, 0, 1/7)", "equivalent_wavevectors": 6, "frequency_cm-1": 36, "speed_km_per_s": 4.0, "lifetime_ps": 13, "percent_of_heat": 2.6}, {"branch": 1, "at": "q = (1/11, 0, 0)", "equivalent_wavevectors": 6, "frequency_cm-1": 17, "speed_km_per_s": 2.5, "lifetime_ps": 26, "percent_of_heat": 2.1}, {"branch": 2, "at": "q = (2/11, −1/11, 1/7)", "equivalent_wavevectors": 6, "frequency_cm-1": 43, "speed_km_per_s": 3.5, "lifetime_ps": 15, "percent_of_heat": 1.7}, {"branch": 3, "at": "q = (2/11, 0, 1/7)", "equivalent_wavevectors": 6, "frequency_cm-1": 67, "speed_km_per_s": 4.4, "lifetime_ps": 9.2, "percent_of_heat": 1.6}], "heat_capacity_weighted_anharmonic_linewidth_percent_of_frequency": 4.4, "that_linewidth_without_four_phonon_scattering_percent": 2.8, "cubic_forces_at_classical_thermal_displacements_percent_of_harmonic": 18, "four_phonon_percent_of_heat_carrying_phonons_scattering": 27, "tunnelling_percent_of_conductivity": 11}, "ground_state": {"method": "r²SCAN+rVV10", "program": "dft", "energy_above_hull_meV_per_atom": 0, "magnetic_order": "none"}, "notes_on_the_results": {"notes": ["The lowest value by direction isn't settled, since much of it is tunnelling between modes, which this method overestimates across weakly bound layers or chains. So only the highest counts as a value.", "The conductivity would be 44% higher without four-phonon scattering, and 4% lower in the relaxation-time approximation.", "Our own correction for the longest sound waves, which phono3py's mesh samples poorly, gives 13% of the conductivity.", "The grains' walls are taken to scatter every phonon. The conductivity in grains includes 0.38 W/(m K) of tunnelling, which was calculated again with the walls' scattering added to the modes' widths.", "Tunnelling isn't calculated again for the mean values without four-phonon scattering and with one isotope of each element, but is held at 0.39 W/(m K).", "By the fitted force constants, the lowest optical mode at Γ is 138 cm⁻¹, with 66% of its kinetic energy on O, 24% on F and 10% on P; and the lowest mode of the waves that double the cell, at A, is 35 cm⁻¹, moving the atoms mostly perpendicular to c, with 52% of its kinetic energy on Pt, 27% on O and 16% on P. Under 40 cm⁻¹ the fit can be off by tens of cm⁻¹, and can hide a weak instability. A mode can be low because its atoms are heavy, so these shares needn't show which atom is held most loosely.", "At 600 K its phonons are strongly damped. Heat then also shifts their frequencies, which is left out, and can change the value by a third or more.", "A separate calculation of its harmonic spectrum, by frozen waves, found no imaginary mode at its own wavevectors."]}, "run_times": {"this_property": ["Drawing of randomly displaced supercells: 2 s on 4 vCPUs (Intel Xeon).", "r²SCAN+rVV10 single point, 86 runs: from 5 s to 10 s (both of those: 55 atoms, 6 k-points) on 16 vCPUs (AMD EPYC), summing to 11 min.", "r²SCAN+rVV10 single point, 46 runs: from 7 s (33 atoms, 6 k-points) to 16 s (44 atoms, 6 k-points) on 4 vCPUs (AMD EPYC), summing to 8.8 min.", "r²SCAN DFPT permittivity and Born charges with their ground state (11 atoms, 81 k-points, further k-points of its own for the field's response): 10 s on 16 vCPUs (AMD EPYC).", "phono3py and FourPhonon, phonon Boltzmann transport with three-phonon scattering and randomly sampled four-phonon processes, after a fit of force constants to given forces (11 atoms, 847 three-phonon q-points): 5.0 min on 16 vCPUs (AMD EPYC).", "Together these used 4.9 vCPU-hours."]}}